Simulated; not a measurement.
{"formula": "In2O3", "space_group": "Pbcn", "property": "point defect", "of": {"defect": "interstitial In"}, "method": {"name": "HSE06 supercell at one k-point, with the atoms held where r²SCAN left them after a search in PBEsol, and corrected for its size", "program": "VASP 6.6.1, with our DFT code for the band gap and the permittivities, and pydefect 0.10.1 for the correction", "known_error": "This sort of defect wasn't checked systematically, but donors' levels deeper than 0.1 eV were 0.3 eV from measured ones on average, and anion vacancies' 0.5 eV."}, "notes": ["Charges from +3 to +1 were calculated, in a supercell of 80 atoms whose images lie 11.0 Å apart. There, at one mean-value k-point, away from Γ, VASP relaxed ten defect structures with PBEsol, and then, with r²SCAN, the best at each charge that the defect held. A relaxation stops, often at its first step in the second functional, once it is predicted to gain under 4 meV more in the first or 8 meV in the second, and that gain is counted. One that runs out of steps may have up to 50 meV left. The size correction (after Kumagai and Oba) uses a static permittivity of 12.1 to 15.0 by axis.", "Only its likeliest places were calculated, so a lower one may have been missed. Only the nearest neighbours are listed, so longer bonds may be left out.", "The remaining notes are on the crystal's structure and ground state.", "The gap of an oxide of Zn, Cd, In or tetravalent Sn in r²SCAN is often half the real one."], "caution": "Some of these results are doubtful; see the notes after them.", "values": {"host_band_gap_eV": 2.48, "stable_charges": [3, 2, 1, 0], "further_charges_may_be_stable": true, "transition_levels": [{"charges": "+3/+2", "above_valence_band_eV": 2.35, "below_conduction_band_eV": 0.12, "kind": "shallow donor"}, {"charges": "+2/+1", "above_valence_band_eV": 2.42, "below_conduction_band_eV": 0.06, "kind": "shallow donor"}, {"charges": "+1/0", "above_valence_band_eV": 2.46, "below_conduction_band_eV": 0.01, "kind": "shallow donor"}]}, "structure": {"cell": {"a": 7.974, "b": 5.516, "c": 5.611}, "sites": [["In", "8d", 0.1146, 0.2475, 0.0288], ["O", "4c", 0, 0.9573, 0.25], ["O", "8d", 0.1508, 0.3903, 0.3955]], "relaxed_in": "r²SCAN", "starting_structure": "a calculated one from the Materials Project"}, "ground_state": {"method": "r²SCAN", "program": "our DFT code", "energy_above_hull_meV_per_atom": 39, "magnetic_order": "none"}, "notes_on_the_results": {"notes": ["VASP then ran HSE06 on two of the defect's structures and on the perfect cell, with the atoms held. Those are the states that were stable in r²SCAN or might become so, and the hybrid hasn't tested any other charge. The valence-band top is the perfect cell's highest level, moved by r²SCAN's step from its k-point to the true top, and the gap of 2.5 eV is HSE06's by our DFT code.", "As the Fermi level rises through the gap, the defect's charge goes from +3 to +2, then +1, then 0. (+3/+2) is shallow: no deeper state of its electron was found, and a hydrogen-like model with a calculated band mass of 0.18 free-electron masses binds it by roughly 0.12 eV. (+2/+1) is shallow: no deeper state of its electron was found, and a hydrogen-like model with a calculated band mass of 0.18 free-electron masses binds it by roughly 0.055 eV. (+1/0) is shallow: no supercell had that charge, and a hydrogen-like model with a calculated band mass of 0.18 free-electron masses binds it by roughly 0.014 eV. No negative state was found to be stable in the gap.", "Counting from the valence-band top, the study from r²SCAN's energies, in the same gap, has (+3/+2) shallow, about 0.12 eV from the conduction-band bottom by a hydrogen-like model; (+2/+1) shallow, about 0.055 eV from the conduction-band bottom by a hydrogen-like model; (+1/0) shallow, about 0.014 eV from the conduction-band bottom by a hydrogen-like model.", "At a charge of +3, it has 5 O at 1.96 to 2.24 Å, and one In atom has moved 1.2 Å away from it.", "In HSE06 some of the charge is in a band at a charge of +2, so that state is left out.", "No run was made at a charge of 0, so a deeper state there isn't ruled out. No run was made at a negative charge, since the search stops where PBEsol shows no level of the defect's own for more electrons, so such a state isn't ruled out.", "These further numbers aren't settled. A state at a charge of +2 isn't counted, since some of the charge is in a band. If it is counted, then by HSE06's own states, at +3 and +2, (+3/+2) lies 0.32 eV inside the conduction band. The energy of so spread an electron depends on the cell. At its one k-point, the perfect crystal's lowest empty level lies 1.04 eV above the conduction-band bottom, and the electron gains up to 0.13 eV by exchange with itself.", "A shallow level's depth isn't the hybrid's own, since the model takes its mass and permittivity from the study in r²SCAN. HSE06 often makes so wide a gap too narrow, by a few tenths of an eV or, in the widest, by over 2 eV, so levels may lie further from one edge or both than is given, and one just inside the true gap may be missed.", "The remaining notes are on the crystal's structure and ground state.", "The crystal lies 39 meV per atom above another structure of this formula, a measured one (COD 2310009) in space group Ia-3."]}, "run_times": {"this_property": ["Our DFT code, r²SCAN single point (20 atoms, 36 k-points): 10 s on 4 vCPUs (AMD EPYC).", "Our DFT code, HSE06 single point with band energies (20 atoms, 32 k-points, bands at 2 k-points): 2.6 min on 16 vCPUs (Intel Xeon).", "Our DFT code, r²SCAN single point with band energies (20 atoms, 90 k-points, bands at 4 k-points): 10 s on 4 vCPUs (AMD EPYC).", "Our DFT code, r²SCAN DFPT Γ-point phonons, permittivity and Born charges with their ground state (20 atoms, 72 k-points, further k-points of its own for the field's response): 2.3 min on 16 vCPUs (AMD EPYC).", "pydefect, finite-size charge corrections, 14 runs: 1 to 3 s each on 4 vCPUs, summing to 30 s.", "Its runs, timed or not, include those on the perfect crystal, and the semilocal search for the defect's structures."]}}